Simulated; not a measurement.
{"formula": "CaZn2Al", "space_group": "Cmcm", "property": "optical response and colour of a metal", "method": {"name": "r²SCAN", "program": "dft", "known_error": "In our tests on 21 metals, its reflectance near 633 nm missed the measured one by 4 percentage points in the median, but by 19 to 28 in copper, TiN and AuAl₂, and in an earlier test by 38 in VN."}, "notes": ["The spectrum is that of independent particles, without local fields or spin–orbit coupling. The free electrons' damping isn't calculated, but taken as 0.1 eV. The transitions between bands are smeared by 0.1 eV, and their lifetimes, which would smooth peaks and dips, are left out.", "A reflectance is a flat surface's at normal incidence, and the colour is that of its mirror reflection in daylight. They and ε are means over polarisations. The film is free-standing and has that mean ε, and the sunlight is AM1.5G. The sphere is far smaller than the wavelength, and a value for a range is a mean over photon energy. The dip is the lowest clear local minimum from 390 to 750 nm, and its place is only rough.", "The lowest plasmon is taken as the first energy at which ε₁ rises through zero with an ε₂ under 2, or under 5 if that zero is sharp. The strongest peak of energy loss can lie far higher. Over 8 eV ε₁ often grazes zero, so the plasmon can be many eV wide, and another zero could have counted. Its energy hasn't been tested against measurement."], "values": {"unscreened_plasma_energy_of_free_electrons_eV": 4.88, "least_unscreened_plasma_energy_over_polarisations_eV": 3.81, "polarisation_of_plasmon_and_onset": "along c", "lowest_plasmon_eV": 12.7, "interband_onset_eV": null, "reflectance_percent": {"450 nm": 65, "550 nm": 59, "633 nm": 66, "650 nm": 67}, "permittivity_at_633_nm": {"ε1": -11, "ε2": 24}, "dip_in_reflectance": {"wavelength_nm": 530, "reflectance_percent": 58}, "interband_ε2": {"0.5 eV": 34, "0.75 eV": 28, "1 eV": 24, "1.25 eV": 32, "1.5 eV": 38, "2 eV": 22, "3 eV": 14, "5 eV": 3.4}, "plasmonic_quality_−ε1/ε2_at_633_nm": 0.45, "colour_CIELAB": {"L*": 82, "a*": 6, "b*": -3, "C*": 6}, "sunlight_absorbed_by_an_opaque_piece_percent": 36, "daylight_through_a_10_nm_film_percent": 20, "width_of_hyperbolic_range_eV": 0.0, "absorption_of_a_small_sphere_in_water_um2_per_um3": {"400 to 700 nm": 13, "700 to 1350 nm": 4.1}, "mean_interband_ε2_from_800_to_2500_nm": 30}, "structure": {"cell": {"a": 4.408, "b": 10.55, "c": 6.652}, "sites": [["Ca", "4c", 0, 0.0841, 0.25], ["Zn", "8f", 0, 0.3777, 0.0602], ["Al", "4c", 0, 0.7911, 0.25]], "relaxed_in": "r²SCAN", "starting_structure": "a calculated one from the Alexandria database"}, "ground_state": {"method": "r²SCAN", "program": "dft", "energy_above_hull_meV_per_atom": 39, "magnetic_order": "none"}, "notes_on_the_results": {"notes": ["The free electrons' plasma energy is 4.88 eV (5.2 along a, 3.8 along b and 5.5 along c). The plasmon is given for light polarised along c, where the crystal conducts best. That polarisation's ε₁ first rises through zero at 0.96 eV, but with an ε₂ of 22 that is too damped to count as a plasmon. The lowest zero that is sharp, or has little loss, is the plasmon at 12.70 eV.", "Up to 8 eV, the mean ε₂ of the transitions between bands has a local peak of 42 at 1.6 eV. For light polarised along c, the ε₂ of the transitions between bands is already over 1 at 0.3 eV, the lowest energy that is looked at, so no onset is given. A clear window, in which it stays under 1 just above the plasmon, is looked for only where the plasmon lies under 5 eV.", "At 633 nm, by axis, ε is −4.2 + 21i along a, −10 + 30i along b and −18 + 22i along c. Depending on the polarisation, it reflects 58% along a, 67% along b and 73% along c, a contrast of 15 points.", "The absorption of a small sphere of it in water has no strong, clear peak between 0.5 and 5 eV, but rises to 156 μm² per μm³ by 5 eV. The sphere's plasmon needs ε₁ near −3.5 and a small ε₂.", "From 0.57 eV to 1.26 eV, ε₁ is negative for one polarisation and positive for another, and that is the widest of several such stretches. But to count as hyperbolic it has to be larger in size than ε₂ in both, and no such range is 0.05 eV wide. Within that stretch it comes nearest at 0.99 eV, where ε is −9.4 + 20i along a, 16 + 35i along b and 3.3 + 24i along c."]}, "run_times": {"this_property": ["r²SCAN single point with independent-particle optics (8 atoms, 384 k-points, 94 bands, k·p interpolation between the k-points): 82 s on 4 vCPUs (AMD EPYC)."]}}